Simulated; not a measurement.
{"formula": "NaHg2O2Br", "space_group": "P6_222", "property": "electric field gradients and quadrupole couplings", "method": {"name": "r²SCAN", "program": "dft", "known_error": "These runs use's own PAW data, which differ from the ground state's."}, "notes": ["The gradients are for atoms at rest. Vzz is the tensor's principal value of largest size. A coupling is the size of eQVzz/h, for the isotope's tabulated quadrupole moment Q (Stone, IAEA, INDC(NDS)-0833, 2021).", "Spin–orbit coupling is left out, which can move the gradients at and beside Hg. In our tests it moved some heavy elements' by next to nothing, and Bi's in Bi₂Se₃ by over half.", "We haven't compared a gradient at Hg with measurement, so the known error doesn't cover it.", "The remaining notes are on the crystal's structure and ground state.", "The gap in r²SCAN is typically 20 to 30% too narrow, by our tests.", "With spin–orbit coupling a gap in r²SCAN is usually too narrow, so it needn't be nearer the real one than the gap without."], "values": {"sites": {"Na": {"Vzz_1e21_V_per_m2": 1.54, "asymmetry": 0.15, "isotope": "23Na", "quadrupole_coupling_size_MHz": 3.86, "highest_NQR_line_MHz": 1.94}, "Hg": {"Vzz_1e21_V_per_m2": -62.3, "asymmetry": 0.03, "Vzz_axis": "at right angles to c (towards a neighbouring O)", "isotope": "201Hg", "quadrupole_coupling_size_MHz": 583, "highest_NQR_line_MHz": 292}, "O": {"Vzz_1e21_V_per_m2": -13.1, "asymmetry": 0.58, "isotope": "17O", "quadrupole_coupling_size_MHz": 8.12, "highest_NQR_line_MHz": 2.3}, "Br": {"Vzz_1e21_V_per_m2": -3.6, "asymmetry": 0.58, "isotope": "79Br", "quadrupole_coupling_size_MHz": 26.8, "highest_NQR_line_MHz": 14.2}}}, "structure": {"cell": {"a": 6.592, "c": 9.815}, "sites": [["Na", "3a", 0, 0, 0], ["Hg", "6f", 0.5, 0, 0.1699], ["O", "6j", 0.1479, 0.2958, 0.5], ["Br", "3d", 0.5, 0, 0.5]], "relaxed_in": "r²SCAN", "starting_structure": "a calculated one from the Open Quantum Materials Database"}, "ground_state": {"method": "r²SCAN", "program": "dft", "energy_above_hull_meV_per_atom": 0, "magnetic_order": "none"}, "notes_on_the_results": {"notes": ["Among the atoms of Hg, Vzz lies along 6 different directions."]}, "run_times": {"this_property": ["r²SCAN single point with electric field gradients (18 atoms, 144 k-points): 49 s on 4 vCPUs (Intel Xeon)."]}}